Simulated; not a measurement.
{"formula": "CaCd3O4", "space_group": "Cmmm", "property": "orbital make-up of the electronic states", "method": {"name": "r²SCAN, with Löwdin's projections of the states", "program": "our DFT code", "known_error": "In our tests on 61 crystals, our DFT code and VASP agreed within 0.05 eV on a centre and 1 point on a share nine times in ten, but another choice of orbitals often changes a share by 10 to 60% of itself, and typically moves a centre by 0.1 eV, or by 0.3 for an early metal's d and 0.7 for a metal's p."}, "notes": ["Our DFT code projects the states on free atoms' orbitals, made orthogonal by Löwdin's method, and our own script averages over energy, so counts and shares are approximate.", "A shell's centre is the mean energy of the middle 80% of its filled states, over all its element's atoms, and its marks are the means around their 10% and 90% points. Its count includes its share of the bonds, so a formally empty shell has one too.", "What a shell has below the lowest energy that is counted, as in the 2s bands of N, O and F, is left out, so its count can be short.", "In our tests against measurement (in arXiv:1505.05245 and arXiv:2007.11150), r²SCAN put the d states of Zn and Cd 1.6 to 3.2 eV too high.", "Energies are from the valence-band top, and states are counted down to −12 eV, or −17 for Cd 4d. A shell may have gaps between its marks, so its centre is a mean and needn't be a level. Weight in a distant band can pull a mark far out, and the centre too.", "The shares of the highest filled and the lowest empty state are means over any states that are degenerate with them. Those within 0.3 eV can differ, since a flatter band nearby can outweigh that state.", "The empty d shell of Ca is projected on for the shares, and not for the counts.", "The d shell of Ca is wide enough to take in part of the neighbours' states, so its weight in the filled states can be too high.", "The remaining notes are on the crystal's structure and ground state.", "The gap of an oxide of Zn, Cd, In or tetravalent Sn in r²SCAN is often half the real one."], "caution": "Some of these results are doubtful; see the notes after them.", "values": {"filled_shells": {"Cd 4d": {"electrons_per_atom": 9.9, "centre_eV": -6.81, "lower_mark_eV": -7.3, "upper_mark_eV": -5.5}, "O 2p": {"electrons_per_atom": 5.3, "centre_eV": -2.02, "lower_mark_eV": -4.9, "upper_mark_eV": -0.6}}, "shares_within_0.3_eV_of_the_valence_band_top_percent": {"O 2p": 86, "Cd 4d": 12, "the rest": 2}, "shares_within_0.3_eV_of_the_conduction_band_bottom_percent": {"O 2p": 10, "the rest": 90}, "shares_of_the_highest_filled_state_percent": {"O 2p": 86, "Cd 4d": 13, "the rest": 1}, "shares_of_the_lowest_empty_state_percent": {"O 2p": 3, "the rest": 97}}, "structure": {"cell": {"a": 6.651, "b": 9.436, "c": 3.358}, "sites": [["Ca", "2a", 0, 0, 0], ["Cd", "2b", 0.5, 0, 0], ["Cd", "4f", 0.25, 0.25, 0.5], ["O", "4h", 0.2487, 0, 0.5], ["O", "4i", 0, 0.2508, 0]], "relaxed_in": "r²SCAN", "starting_structure": "a calculated one from the Materials Project"}, "ground_state": {"method": "r²SCAN", "program": "our DFT code", "energy_above_hull_meV_per_atom": 3, "magnetic_order": "none"}, "notes_on_the_results": {"notes": ["The rest of the states lies in shells that aren't named, such as most elements' outer s, or in no orbital, as between the atoms. At the conduction-band bottom it is so large that the named shells are a poor description. Most metals' empty p shells aren't projected on, so their neighbours' counts and shares take in part of that weight."]}, "run_times": {"this_property": ["Our DFT code, r²SCAN single point with density of states, 2 runs (8 atoms, 324 k-points, 1,700-point k-mesh for the density of states): 10 to 14 s each on 16 vCPUs (Intel Xeon).", "Of these, the runs added for the analysis of the shells (methods run: r²SCAN) used 2.7 vCPU-minutes.", "Of these, the runs added for the analysis of the band edges (methods run: r²SCAN) used 3.7 vCPU-minutes.", "A calculation may also rest on runs that weren't added for it."]}}